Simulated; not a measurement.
{"formula": "Sm2O2(CN2)", "space_group": "P-3m1", "property": "point defect", "of": {"defect": "Tb on Sm's site"}, "method": {"name": "r²SCAN supercell at one k-point, searched from several starting structures in PBEsol, corrected for its size, and set against HSE06's band edges, with the 4f electrons of Tb held in the core, as many as Tb³⁺ has", "program": "VASP 6.6.1, with our DFT code for the band edges and the permittivity, and pydefect 0.10.1 for the correction", "known_error": "This sort of defect wasn't checked systematically, but donors' levels deeper than 0.1 eV were 0.4 eV from measured ones on average, and anion vacancies' 0.6 eV; any level at which the 4f shell of Tb gains or loses an electron is missing, and so is any charge that needs one; formation energies were 0.5 eV off for Schottky and Frenkel pairs, nearly all in halides, and a like calculation of neutral oxygen vacancies was 0.8 eV off."}, "notes": ["Charges from +2 to −2 were calculated, in a supercell of 63 atoms whose images lie 10.6 Å apart. There, at one mean-value k-point, away from Γ, VASP relaxed 16 defect structures with PBEsol, and then, with r²SCAN, the best at each charge that the defect held. A relaxation stops, often at its first step in the second functional, once it is predicted to gain under 4 meV more in the first or 8 meV in the second, and that gain is counted. One that runs out of steps may have up to 50 meV left. The size correction (after Kumagai and Oba) uses a static permittivity of 10.5 to 12.1 by axis.", "Aligned by the mean electrostatic potential, HSE06's valence-band top lies 0.54 eV below r²SCAN's, and its conduction-band bottom 0.29 eV above r²SCAN's, whose gap is 4.22 eV with the supercell's settings. The 4f electrons of Sm are held in the core, so any band edge, level or trapping that they would bring is left out. Unless it is said below, a deep level stays put while those edges move, so its depth changes by that edge's shift.", "The competing phases have Tb only as trivalent, so a real phase with another valence could raise the defect's least cost.", "The remaining notes are on the crystal's structure and ground state.", "Sm is calculated as trivalent, with its 4f electrons held in the core, so their moment and levels are left out. Its PAW file is pslibrary's, regenerated with an added f projector that was set by agreement with VASP.", "Sm's empty 4f level may really lie below the conduction band, and narrow the gap.", "The gap in r²SCAN is usually too narrow, unless a real 4f level lies inside it."], "caution": "Some of these results are doubtful; see the notes after them.", "values": {"host_band_gap_eV": 5.05, "stable_charges": [0, -1, -2], "transition_levels": [{"charges": "0/-1", "above_valence_band_eV": 4.82, "below_conduction_band_eV": 0.22}, {"charges": "-1/-2", "above_valence_band_eV": 5.04, "below_conduction_band_eV": 0.01}], "formation_energy_with_fermi_level_at_valence_band_top_eV": {"0": 0.01, "-1": 4.83, "-2": 9.87}, "formation_energy_with_fermi_level_in_mid_gap_eV": 0.01, "growth_for_these_energies": {"favours_the_defect": "most", "chemical_potentials_from_elements_at_0_K_eV": {"Tb": -2.83, "Sm": -2.57}, "in_equilibrium_with": ["solid Tb₂O₂(CN₂) (structure by analogy)"]}, "unpaired_electrons_outside_4f_shells": {"0": 0, "-1": 1, "-2": 0}}, "structure": {"cell": {"a": 3.828, "c": 8.269}, "sites": [["Sm", "2d", "1/3", "2/3", 0.3207], ["C", "1a", 0, 0, 0], ["O", "2d", "1/3", "2/3", 0.6031], ["N", "2c", 0, 0, 0.1485]], "relaxed_in": "r²SCAN", "starting_structure": "a calculated one from the Materials Project"}, "ground_state": {"method": "r²SCAN", "program": "our DFT code", "energy_above_hull_meV_per_atom": 0, "magnetic_order_without_4f_moments": "none"}, "notes_on_the_results": {"notes": ["At a charge of 0, it has 4 O at 2.26 to 2.30 Å and 3 N at 2.60 Å, where Sm had 4 O at 2.30 to 2.34 Å and 3 N at 2.63 Å. At a charge of −1, with one unpaired electron and 60% of the atoms' spin on six Sm, it has 4 O at 2.20 to 2.29 Å and 3 N at 2.59 to 2.62 Å, where Sm had 4 O at 2.30 to 2.34 Å and 3 N at 2.63 Å. At a charge of −2, it has 4 O at 2.17 to 2.30 Å and 3 N at 2.56 to 2.63 Å, where Sm had 4 O at 2.30 to 2.34 Å and 3 N at 2.63 Å. At a charge of +1 the defect has the localised hole. 38% of its orbital is on one N, with 37% on another N nearby. The first N's bond to C, of 1.23 Å, hardly changes, its bond to Tb, of 2.59 Å, lengthens by 0.06 Å, and its 2 bonds to Sm, of 2.63 Å, lengthen by between 0.03 and 0.17 Å.", "The following capture's numbers are only for information, and aren't settled, since the energy of one of its two charges isn't. At a charge of +1 the defect can capture an electron from the conduction-band bottom, which frees 4.63 eV. The atoms then move, by 2.8 amu^½ Å in mass-weighted distance, and give 0.62 eV to phonons, so the emission peaks at 4.00 eV. Of that relaxation, 0.29 eV is the correction for the cell's size, mostly for the ions' polarisation beyond it. The motion and its forces are only those within the cell. By the forces that set off that motion, the phonons' mean energy is 50 meV, and so the Huang–Rhys factor is 12. That makes the band 0.42 eV wide at half its height in the cold, and 0.48 eV at 300 K. The two states' parabolas cross 6.4 eV up, which is the classical barrier to capture without light. Any error in HSE06's gap passes into these energies.", "The 4f electrons of Tb are held in the core, so any band edge, level or trapping that they would bring is left out. That near the conduction-band bottom, and at so high a charge, (−1/−2) may not lie in the gap at all, given the error of the correction for the cell's size.", "A hole traps itself beside it by 0.42 eV, and in the perfect crystal by 0.39 eV, so the defect hardly binds it, and the energy and levels at a charge of +1 aren't counted.", "These numbers aren't settled, and are only for information. With the Fermi level at the valence-band top, the formation energy came out at 0.59 eV at a charge of +2 and −0.41 eV at +1. A localised carrier's energy is from an orbital of the distorted cell without it, and moves with its band edge from r²SCAN to HSE06. Counted from the valence-band top, the runs put the level (+1/0) at 0.42 eV.", "N₂ and O₂ are taken as no richer than at 1000 K and 1 bar, and all else is at 0 K. With the Fermi level less than 0.21 eV below the conduction-band bottom its energy is below zero, so it would form until it had pushed the Fermi level back.", "The level (0/−1) lies inside r²SCAN's own conduction band, and would leave the gap if it moved with that edge to HSE06's. The level (−1/−2) lies inside r²SCAN's own conduction band, and would leave the gap if it moved with that edge to HSE06's. The charge −1 is stable by only 0.11 eV, which is within this method's error, so it may not be stable at all. An electron that might trap itself beside it wasn't sought. Only the nearest neighbours are listed, so longer bonds may be left out. HSE06 often makes so wide a gap too narrow, by a few tenths of an eV or, in the widest, by over 2 eV, so levels may lie further from one edge or both than is given, and one just inside the true gap may be missed. The edges' error also passes into the formation energies of charged states, and of those with a shallow or localised carrier."]}, "run_times": {"this_property": ["Our DFT code, r²SCAN single point (7 atoms, 108 k-points): 4 s on 4 vCPUs (Intel Xeon).", "Our DFT code, HSE06 single point with band energies (7 atoms, 75 k-points, bands at 2 k-points): 15 s on 16 vCPUs (Intel Xeon).", "Our DFT code, r²SCAN single point with band energies (7 atoms, 243 k-points, bands at 4 k-points): 6 s on 4 vCPUs (Intel Xeon).", "Our DFT code, r²SCAN DFPT Γ-point phonons, permittivity and Born charges with their ground state (7 atoms, 108 k-points, 144-point k-mesh for the field's response in a reduced basis, 400-point k-mesh for the sum of the electric susceptibility): 2.1 min on 4 vCPUs (AMD EPYC).", "pydefect, finite-size charge corrections, 21 runs: 2 to 4 s each on 4 vCPUs, summing to 49 s.", "Its runs, timed or not, include those on the perfect crystal, and any on an element, but not those behind its hull of competing phases."]}}